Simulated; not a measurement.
{"formula": "SnMoO2", "space_group": "P2/c", "property": "relaxed structure and formation energy", "method": {"name": "r²SCAN+U+rVV10 (U = 2.7 eV on Mo)", "program": "our DFT code", "known_error": "On oxides and halides with a U in our tests, it missed measured formation enthalpies by 0.03 eV per atom and volumes by 2% on average. Its competing phases and elements may have used any of our builds. Put on one zero, their energies agreed within 0.13 meV per atom in nine of ten, but about one magnetic run in fifty ended in another state."}, "notes": ["The values with spin–orbit coupling rest on a further run, with no atom moved and the spins started along c. All the others leave it out.", "The hull is built from a list of measured and predicted phases of these elements, in the same method. Most of those were relaxed by a learned potential and then loosely by DFT, which in a few left the potential's cell as it was.", "The energies of the metals with a U, and of O₂, F₂ and Cl₂, each have a shift that is fitted to measured formation enthalpies.", "The states at the Fermi level are averaged over about 0.1 eV.", "The formation energy is relative to grey Sn, Mo's fitted energy and O₂'s fitted energy.", "Our list of phases has no other structure of this formula, so none was compared.", "In r²SCAN+U, our DFT code puts Mo₂O₃, of which our lists have no measured sample, 0.2 eV per Mo below a mixture of Mo and MoO₂, with the metal at its fitted energy. VASP, whose U acts on other orbitals, puts it 0.1 eV above. So the energy of a reaction in which trivalent Mo changes its valence is unsure by a few tenths of an eV per Mo, which can bear on the energy above the hull.", "r²SCAN+U+rVV10 can choose the wrong magnetic order, or give one to a crystal that really has none."], "caution": "Some of these results are doubtful; see the notes after them.", "structure": {"cell": {"a": 6.972, "b": 3.18, "c": 5.63, "beta": 106.07}, "sites": [["Sn", "2e", 0, 0.2299, 0.25], ["Mo", "2f", 0.5, 0.7373, 0.25], ["O", "4g", 0.3407, 0.2366, 0.3658]], "relaxed_in": "r²SCAN+U+rVV10 (U = 2.7 eV on Mo)", "before_relaxation": {"source": "a calculated one from the Alexandria database", "space_group": "P3m1", "cell": {"a": 3.317, "c": 6.795}, "sites": [["Sn", "1a", 0, 0, 0], ["Mo", "1b", "1/3", "2/3", 0.4838], ["O", "1a", 0, 0, 0.3203], ["O", "1c", "2/3", "1/3", 0.6283]]}}, "values": {"formation_energy_eV_per_atom": -1.524, "energy_above_hull_meV_per_atom": 67, "band_gap_eV": 0.0, "states_at_fermi_level_per_eV_per_atom": 0.12, "unenhanced_sommerfeld_coefficient_mJ_per_K2_per_mol_of_atoms": 0.29, "density_g_per_cm3": 6.83, "volume_Å3_per_atom": 14.99, "magnetic_order": "antiferromagnetic", "kind_of_order_is_decided_in_this_method": true, "net_moment_μB_per_formula_unit": 0.0, "formation_energy_with_spin_orbit_eV_per_atom": -1.518, "band_gap_with_spin_orbit_eV": 0.0, "states_at_fermi_level_with_spin_orbit_per_eV_per_atom": 0.13, "dimensions_of_bonding": 3, "is_polar": false, "nearest_neighbours_Å": {"Mo–O": 2.14, "Sn–O": 2.28}, "neighbours": {"Sn": "2 O at 2.28 Å (179° apart)", "Mo": "6 O at 2.14 Å [MoO₆ octahedron, angles 80 to 100°]", "O": "3 Mo at 2.14 Å and 1 Sn at 2.28 Å"}, "shortest_distances_of_other_pairs_Å": {"Sn–Sn": 3.17, "Mo–Mo": 3.18, "Sn–Mo": 3.82}, "lowest_mixture_of_other_formulas": [{"formula": "Mo2O3", "space_group": "R-3c", "share_of_atoms": 0.625, "formation_energy_eV_per_atom": -1.948, "structure_is_from": "OQMD"}, {"formula": "SnO2", "space_group": "P4_2/mnm", "share_of_atoms": 0.188, "formation_energy_eV_per_atom": -1.989, "structure_is_from": "the Materials Project"}, {"formula": "Sn", "share_of_atoms": 0.188}], "energy_above_that_mixture_meV_per_atom": 67}, "notes_on_the_results": {"notes": ["DFT reaches this structure both by itself and after a learned potential has taken the relaxation's first steps. No distortion of lower symmetry was looked for, except any that an order of spins or orbitals brings, so the crystal may be unstable against one.", "The crystal's relaxation began in space group P3m1 with 4 atoms in the primitive cell, and didn't keep that symmetry.", "Through its 6 O, Mo shares edges with 6 Mo. That count leaves out Sn.", "Occupations of the d shells' natural orbitals, out of 1 for each spin, with U = 2.7 eV on Mo: Mo, majority 0.98 × 2, 0.97, 0.30 × 2 and minority 0.26 × 2, 0.11 × 2, 0.09.", "The electrons with a U may settle in several states, and this is the lowest that a search found in this cell.", "A U works against bonds between atoms of Mo or W, and favours moments in their place. In our tests the U stretched the Mo–Mo pairs of four halides 0.6 to 0.7 Å beyond their measured lengths, which r²SCAN alone missed by 0.2 to 0.3. It stretched two other crystals' by 0.2, and left several as they were. In this crystal, atoms of Mo or W have moments, and their polyhedra share edges or faces. Not all such neighbours really bond. But if these do, their moments, their couplings and the gap may be false, and a form with shorter bonds may be more stable. An oxide may also seem much more stable than it is: of 36 with such moments, the U lowered the energy above the hull in 28, and by over 100 meV per atom in 11.", "The crystal comes out as a metal with its U, which suits insulators: a U favours moments, and an order of charges or orbitals that would open a gap can be missed."]}, "run_times": {"relaxation_and_ground_state": ["The learned potential PET-MAD, first guess at the structure, which DFT may not use (4 atoms): 11 s on 4 vCPUs (AMD EPYC).", "Our DFT code, r²SCAN+U+rVV10 single point, 18 runs: from 5 s (4 atoms, 196 k-points, spin-polarised) to 15 s (4 atoms, 576 k-points, spin-polarised, light settings) on 4 vCPUs (AMD EPYC), summing to 3.1 min.", "Our DFT code, r²SCAN+U+rVV10 single point, 19 runs (spin-polarised): from 6 s (8 atoms, 200 k-points, light settings) to 42 s (8 atoms, 1,920 k-points) on 16 vCPUs (AMD EPYC), summing to 3.6 min.", "Our DFT code, r²SCAN+U+rVV10 search for the lowest filling of the orbitals, 4 runs (spin-polarised, light settings): from 5 s to 42 s (both of those: 4 atoms, 50 k-points) on 4 vCPUs (AMD EPYC), summing to 63 s.", "Our DFT code, r²SCAN+U+rVV10 single point, 5 runs (spin-polarised): from 9 s (4 atoms, 192 k-points) to 14 s (4 atoms, 576 k-points, light settings) on 4 vCPUs (AMD EPYC), summing to 52 s.", "Our DFT code, r²SCAN+U+rVV10 single point, 10 runs (spin-polarised): from 9 s (8 atoms, 250 k-points, light settings) to 38 s (8 atoms, 756 k-points) on 16 vCPUs, summing to 3.7 min.", "Our DFT code, r²SCAN+U+rVV10 relaxation, 20 runs (spin-polarised): from 14 s (4 atoms, 720 k-points, 2 steps) to 2.4 min (16 atoms, 960 k-points, 4 steps) on 16 vCPUs (AMD EPYC), summing to 18 min.", "Our DFT code, r²SCAN+U+rVV10 relaxation (4 atoms, 243 k-points, spin-polarised, 6 steps): 11 s on 4 vCPUs (AMD EPYC).", "Our DFT code, r²SCAN+U+rVV10 relaxation, 10 runs (spin-polarised): from 83 s (4 atoms, 864 k-points, 10 steps) to 13 min (16 atoms, 192 k-points, 22 steps) on 16 vCPUs, summing to 43 min.", "Our DFT code, r²SCAN+U+rVV10 single point with band energies (16 atoms, 960 k-points, bands at 490 k-points, spin-polarised): 93 s on 16 vCPUs (AMD EPYC).", "Our DFT code, r²SCAN+U+rVV10 single point with density of states (16 atoms, 72 k-points, 576-point k-mesh for the density of states, spin-polarised): 17 s on 16 vCPUs (AMD EPYC).", "Our DFT code, r²SCAN+U+rVV10+SOC single point with density of states (16 atoms, 72 k-points, 576-point k-mesh for the density of states): 6.2 min on 16 vCPUs (AMD EPYC).", "Together these used 21 vCPU-hours."]}}